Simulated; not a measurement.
{"formula": "C4H4Al2Br6N2", "space_group": "P2_1/c", "property": "effective masses", "method": {"name": "r²SCAN+rVV10 without spin–orbit coupling or phonons, as the bare bands' conductivity masses, averaged over each edge's carriers at 300 K", "program": "The DFT code and BoltzTraP2 26.3.1"}, "notes": ["A carrier's mass is the harmonic mean over directions.", "The distance to the next band is the least at one k-point, among the states within 0.1 eV of the edge.", "Values are capped at 50 mₑ. A heavier mass is only rough, and the interpolation's noise can make it far too light.", "Coordinates of k are in the reciprocal axes of the conventional cell.", "The remaining notes are on the crystal's structure and ground state.", "In a crystal of molecules, the gap in r²SCAN+rVV10 was typically 35 to 45% narrower than by G₀W₀ in our tests."], "values": {"electron_mass_mₑ": 17, "electron_masses_by_direction_mₑ": {"at 2° from c": 8.3, "along b": 22, "at 2° from the normal to the bc plane": "over 50"}, "electron_density_of_states_mass_mₑ": 16, "effective_density_of_conduction_states_at_300_K_per_cm3": 1.6e+21, "conduction_bottom_at": "near k = (0.14, 0, −0.36)", "distance_to_the_next_conduction_band_eV": 0.0, "hole_mass_mₑ": 4.7, "hole_masses_by_direction_mₑ": {"at 5° from c": 2.8, "along b": 6.5, "at 5° from the normal to the bc plane": 7.7}, "hole_density_of_states_mass_mₑ": 5.1, "effective_density_of_valence_states_at_300_K_per_cm3": 2.9e+20, "valence_top_at": "Γ", "distance_to_the_next_valence_band_eV": 0.0}, "structure": {"cell": {"a": 7.053, "b": 15.518, "c": 7.467, "beta": 117.78}, "sites": [["Al", "4e", 0.2403, 0.1249, 0.2962], ["C", "4e", 0.0684, 0.0797, 0.5714], ["C", "4e", 0.0379, 0.5297, 0.8506], ["N", "4e", 0.1052, 0.0498, 0.422], ["H", "4e", 0.1245, 0.144, 0.6285], ["H", "4e", 0.0706, 0.5538, 0.7315], ["Br", "4e", 0.0588, 0.6848, 0.4584], ["Br", "4e", 0.4081, 0.0311, 0.1809], ["Br", "4e", 0.4607, 0.2135, 0.5473]], "relaxed_in": "r²SCAN+rVV10", "starting_structure": "a measured one from the Crystallography Open Database"}, "ground_state": {"method": "r²SCAN+rVV10", "program": "dft", "energy_above_hull_meV_per_atom": 149, "magnetic_order": "none"}, "notes_on_the_results": {"notes": ["Electrons, whose edge lies at a point near k = (0.14, 0, −0.36): 8.35 mₑ at 2° from c, 21.5 along b and 110 at 2° from the normal to the bc plane, with a harmonic mean of 17.1. Their density-of-states mass, with all bands and valleys, is 15.8 mₑ. At the edge's own wavevector, the next band lies 0.03 eV higher. Among the states within 0.1 eV of the edge, that vertical distance falls to zero."], "on_the_method": {"known_error": "We have no test on crystals of molecules or on bands as narrow as its electrons' and holes', whose masses depend strongly on the functional, and whose real carriers often hop as small polarons."}}, "run_times": {"this_property": ["r²SCAN+rVV10 single point with band energies, 6 runs (36 atoms, 18 k-points): from 5 s (bands at 1 k-point) to 55 s (bands at 320 k-points) on 16 vCPUs, summing to 3.2 min.", "BoltzTraP2, band interpolation and Boltzmann transport (36 atoms, 13 bands, 345 irreducible k-points): 3 s on 4 vCPUs (AMD EPYC).", "Together these used 52 vCPU-minutes."]}}